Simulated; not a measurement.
{"material": "amorphous Al₀.₇Ti₀.₃O₁.₆₅ on monolayer WSe₂", "family": "amorphous insulators on monolayer channels", "design": {"channel": "WSe2", "host": "Al", "guest": "Ti", "share": 0.3, "nitrogen": 0}, "what": "one periodic stack of amorphous Al₀.₇Ti₀.₃O₁.₆₅ and monolayer WSe₂, with two interfaces", "formula": "Al36Ti16W12H8O90Se24", "method": "A stack is periodic, with one perfect trigonal prismatic sheet of 12 formula units between the two faces of a film of the insulator. The film was melted and quenched alone by the learned potential PET-MAD, with every mass set to 25 u, and four hydrogens on each face, which extra anions balance (two H₂O in an oxide). Restraints kept it within 21 Å, the anions apart, and each hydrogen on an anion near its face. That potential, with D3's dispersion, laid the sheet on the film and set the stack's height. Then r²SCAN+rVV10 relaxed its atoms for up to about eight steps at Γ, and r²SCAN at one other k-point lined up the sheet and the film's middle by the potentials at their atoms. The insulator's edges are medians over 6 cells of the glass alone, which PET-MAD quenched and r²SCAN relaxed. They are from PBE0 with 1/ε∞ of exact exchange, in one snapshot of PET-MAD's zero-point and 300 K vibrations. The sheet is cut from the 2H crystal, as r²SCAN+rVV10 relaxes that. Its edges are the free sheet's in HSE06, each moved as spin–orbit coupling moves r²SCAN's. The code is our DFT code, but for the crystal, the spin–orbit shifts and the glass's ε∞, which are VASP's.", "check_against_measurements": {"summary": "This method failed its check, against 20 barriers for holes by photoemission on MoS₂ and WS₂ of one or more layers. A change of insulator was 1.31 eV off (root mean square), where 0.5 was allowed and predicting no change gives 1.28. The values were 1.0 eV off, and the worst, one each of TiO₂ and ZnO, 2.5 eV. Three changes of channel on silica were 0.95 eV off, against 0.57. Six conduction edges by internal photoemission were from 0.4 eV too low to 1.4 eV too high. These figures are from before hydrogen was tethered to the anions in the melt. The channel's gap, which the barrier for electrons subtracts, is unchecked, as are the density, the permittivity and the bonds.", "properties": {}}, "caveats": ["The barriers rest on the dipoles of the film's faces, which the potential and the assumed amount of hydrogen set, and the standard errors leave that out. The potential feels no long-range field, and nothing keeps a film unpolarised. So a stack's barriers are for the film's middle, between faces whose own can differ by 2 eV. An insulator that is grown on a sheet may meet it quite differently, and its screening of the sheet's gap isn't included.", "A stack has a gap if r²SCAN gives it over 0.3 eV at its one k-point. The others are averaged in, and the mean is unsound if they are the majority.", "By our own rule, a cell is partly crystallised if its cations' strongest Bragg peak is over half a perfect crystal's. Glassy ones have 0.15 to 0.4 of it, and some lie between.", "The hybrid's gaps of these glasses can miss those of real films by about 2 eV either way. Silica's is 9.9 eV against a measured 8.9 (Afanas'ev and Stesmans, 2000).", "The quick quench leaves defects in some films, such as molecules of water, or silicon with under four anions."], "this_stack": {"electron_barrier_ev": -0.805, "hole_barrier_ev": 5.121, "r2scan_gap_at_one_k_point_ev": 0.187}, "mean_of_all_stacks": {"electron_barrier_ev": 0.297, "hole_barrier_ev": 3.999, "percent_with_a_gap": 87.5}, "partly_crystallised": false, "strongest_bragg_peak_of_the_cations": 0.259, "closest_pair_across_without_hydrogen": {"atoms": "Se–O", "angstrom": 3.0}, "hydrogens_on_no_anion": 0, "oxygens_with_two_or_more_hydrogens": 0, "quench_ps": 14.4, "structure_from_learned_potential": {"lattice_angstrom": [[11.424, 0.0, 0.0], [-5.712, 9.894, 0.0], [0.0, 0.0, 26.684]], "sites_fractional": [["W", 0.1459, 0.6517, 0.0572], ["Se", 0.8128, 0.3177, 0.9948], ["Se", 0.8125, 0.3187, 0.1196], ["W", 0.3126, 0.9856, 0.0564], ["Se", 0.9797, 0.6503, 0.994], ["Se", 0.9782, 0.6513, 0.1185], ["W", 0.1463, 0.1518, 0.0567], ["Se", 0.8112, 0.8181, 0.9943], ["Se", 0.8141, 0.8191, 0.1192], ["W", 0.313, 0.4847, 0.0582], ["Se", 0.9794, 0.1525, 0.995], ["Se", 0.9796, 0.1522, 0.1188], ["W", 0.4801, 0.8189, 0.0577], ["Se", 0.1475, 0.4851, 0.9953], ["Se", 0.1458, 0.4859, 0.12], ["W", 0.4797, 0.3185, 0.0572], ["Se", 0.1457, 0.9852, 0.9937], ["Se", 0.1436, 0.983, 0.1175], ["W", 0.6468, 0.6513, 0.0577], ["Se", 0.3132, 0.3193, 0.995], ["Se", 0.312, 0.3163, 0.1198], ["W", 0.8123, 0.9849, 0.0569], ["Se", 0.4799, 0.6507, 0.9964], ["Se", 0.4802, 0.6524, 0.1204], ["W", 0.6461, 0.1518, 0.0571], ["Se", 0.3139, 0.8183, 0.9949], ["Se", 0.3124, 0.8201, 0.1193], ["W", 0.8119, 0.4842, 0.0567], ["Se", 0.4803, 0.1524, 0.9944], ["Se", 0.479, 0.1511, 0.1191], ["W", 0.978, 0.8169, 0.0558], ["Se", 0.6458, 0.4852, 0.9945], ["Se", 0.6464, 0.4844, 0.1198], ["W", 0.9795, 0.3195, 0.0573], ["Se", 0.6455, 0.9844, 0.9947], ["Se", 0.6467, 0.9858, 0.1197], ["Ti", 0.764, 0.547, 0.4201], ["O", 0.3561, 0.134, 0.5947], ["O", 0.9853, 0.4729, 0.252], ["Al", 0.9656, 0.4682, 0.6677], ["Al", 0.4958, 0.7971, 0.3898], ["O", 0.9482, 0.4968, 0.8087], ["O", 0.9194, 0.881, 0.6759], ["O", 0.3131, 0.8243, 0.6086], ["O", 0.9022, 0.5094, 0.4441], ["Al", 0.0208, 0.2025, 0.6672], ["O", 0.9228, 0.6292, 0.2929], ["O", 0.6196, 0.937, 0.5567], ["O", 0.8227, 0.834, 0.5774], ["Al", 0.0757, 0.4412, 0.3011], ["O", 0.1279, 0.663, 0.5161], ["Ti", 0.7892, 0.7619, 0.5077], ["Al", 0.2906, 0.4782, 0.5461], ["O", 0.386, 0.8646, 0.724], ["O", 0.3555, 0.4819, 0.4809], ["Al", 0.2627, 0.3242, 0.3246], ["Al", 0.2555, 0.0513, 0.3449], ["Ti", 0.2995, 0.9358, 0.2386], ["O", 0.201, 0.5673, 0.7441], ["O", 0.1429, 0.3414, 0.291], ["Al", 0.2951, 0.9419, 0.7497], ["O", 0.8562, 0.6958, 0.3814], ["O", 0.4393, 0.8502, 0.3362], ["O", 0.7072, 0.9183, 0.6436], ["O", 0.9351, 0.4036, 0.3456], ["O", 0.9922, 0.338, 0.6926], ["O", 0.1632, 0.1927, 0.6778], ["Ti", 0.9196, 0.7904, 0.6219], ["Al", 0.9634, 0.4088, 0.4112], ["O", 0.3761, 0.7551, 0.4364], ["O", 0.5179, 0.6458, 0.3889], ["O", 0.2755, 0.0728, 0.2142], ["Al", 0.8282, 0.0385, 0.8246], ["O", 0.4463, 0.7607, 0.7947], ["O", 0.7073, 0.2799, 0.8378], ["O", 0.8869, 0.0931, 0.3162], ["O", 0.8456, 0.9607, 0.507], ["Al", 0.21, 0.3794, 0.4422], ["O", 0.6483, 0.9634, 0.83], ["Ti", 0.9781, 0.8945, 0.3994], ["O", 0.9106, 0.0553, 0.8803], ["O", 0.9506, 0.5553, 0.7198], ["O", 0.9242, 0.0201, 0.4101], ["O", 0.1848, 0.1429, 0.3183], ["Al", 0.2419, 0.6486, 0.4721], ["Ti", 0.7934, 0.9999, 0.57], ["O", 0.534, 0.6727, 0.5878], ["Al", 0.7509, 0.7474, 0.7916], ["O", 0.9205, 0.8063, 0.4649], ["Ti", 0.7873, 0.0881, 0.3674], ["O", 0.8787, 0.699, 0.7884], ["O", 0.9668, 0.3449, 0.894], ["Al", 0.5178, 0.5948, 0.4518], ["O", 0.0476, 0.5571, 0.6144], ["Al", 0.5322, 0.94, 0.7787], ["O", 0.2612, 0.3632, 0.386], ["O", 0.851, 0.171, 0.5246], ["O", 0.1109, 0.3995, 0.5402], ["Ti", 0.4406, 0.313, 0.6092], ["Al", 0.8688, 0.2184, 0.7362], ["O", 0.6854, 0.7218, 0.7299], ["O", 0.0901, 0.7948, 0.223], ["Al", 0.8365, 0.5322, 0.7707], ["O", 0.8571, 0.6355, 0.5392], ["O", 0.1654, 0.6155, 0.3165], ["O", 0.4373, 0.149, 0.3444], ["O", 0.66, 0.4143, 0.7637], ["O", 0.6816, 0.6536, 0.3013], ["Ti", 0.7824, 0.4846, 0.5886], ["O", 0.72, 0.2316, 0.7297], ["O", 0.282, 0.0144, 0.6896], ["O", 0.4761, 0.0185, 0.251], ["O", 0.2672, 0.544, 0.6099], ["O", 0.605, 0.3921, 0.5778], ["Al", 0.6583, 0.2279, 0.6675], ["O", 0.8868, 0.2091, 0.8006], ["Al", 0.8777, 0.335, 0.8411], ["O", 0.1019, 0.2267, 0.4733], ["O", 0.264, 0.9307, 0.3069], ["O", 0.1561, 0.7804, 0.7797], ["O", 0.0156, 0.0255, 0.2322], ["O", 0.101, 0.8736, 0.6072], ["Al", 0.5509, 0.7833, 0.8481], ["Ti", 0.5164, 0.3866, 0.7194], ["Al", 0.6187, 0.2331, 0.784], ["O", 0.4585, 0.767, 0.901], ["Ti", 0.4262, 0.5789, 0.6367], ["Ti", 0.5507, 0.9095, 0.6668], ["O", 0.473, 0.0636, 0.7809], ["O", 0.13, 0.4862, 0.4398], ["O", 0.8977, 0.0953, 0.7104], ["Al", 0.8535, 0.4511, 0.2947], ["Al", 0.0857, 0.6622, 0.2625], ["Ti", 0.7838, 0.8973, 0.7082], ["O", 0.5436, 0.2876, 0.6722], ["Al", 0.2053, 0.6573, 0.5828], ["O", 0.0393, 0.8859, 0.8623], ["O", 0.6399, 0.9553, 0.7274], ["O", 0.3571, 0.3889, 0.578], ["O", 0.8037, 0.3541, 0.6354], ["O", 0.6422, 0.7023, 0.8404], ["O", 0.2675, 0.749, 0.2404], ["Al", 0.4735, 0.0171, 0.3174], ["O", 0.6629, 0.5755, 0.4663], ["Ti", 0.2778, 0.962, 0.6227], ["Al", 0.0495, 0.8481, 0.8005], ["O", 0.6608, 0.9364, 0.3945], ["Al", 0.5203, 0.5828, 0.3231], ["O", 0.9569, 0.8941, 0.3253], ["Al", 0.8454, 0.7184, 0.3153], ["O", 0.8693, 0.4197, 0.5406], ["Al", 0.0118, 0.0567, 0.2961], ["Al", 0.5182, 0.7685, 0.5388], ["O", 0.4078, 0.6145, 0.2932], ["Al", 0.0856, 0.6044, 0.7669], ["O", 0.8818, 0.2283, 0.4208], ["O", 0.655, 0.1206, 0.3348], ["Al", 0.3345, 0.7114, 0.2947], ["Al", 0.3592, 0.6997, 0.7384], ["O", 0.8473, 0.9264, 0.7825], ["O", 0.337, 0.6631, 0.5308], ["O", 0.5624, 0.0642, 0.6459], ["O", 0.4504, 0.7057, 0.6836], ["Ti", 0.9296, 0.1217, 0.4657], ["O", 0.6832, 0.3418, 0.2943], ["O", 0.6051, 0.741, 0.4907], ["O", 0.6449, 0.4147, 0.3852], ["O", 0.1549, 0.9719, 0.3981], ["O", 0.1684, 0.0004, 0.7689], ["O", 0.3711, 0.2605, 0.7474], ["Ti", 0.9467, 0.3153, 0.5647], ["Al", 0.2233, 0.1215, 0.7196], ["O", 0.4461, 0.3983, 0.3175], ["Al", 0.9538, 0.5747, 0.507], ["O", 0.9348, 0.172, 0.609], ["O", 0.4601, 0.4514, 0.6675], ["O", 0.8192, 0.6083, 0.6377], ["Al", 0.5487, 0.3252, 0.3312], ["H", 0.0256, 0.8257, 0.2232], ["H", 0.1864, 0.0653, 0.2169], ["H", 0.9858, 0.0696, 0.209], ["H", 0.683, 0.2075, 0.3162], ["H", 0.9744, 0.2652, 0.8992], ["H", 0.9826, 0.8132, 0.8844], ["H", 0.9663, 0.0135, 0.8809], ["H", 0.3731, 0.6858, 0.9048]]}, "structure_after_r2scan": {"lattice_angstrom": [[11.424, 0.0, 0.0], [-5.712, 9.894, 0.0], [0.0, 0.0, 26.684]], "sites_fractional": [["W", 0.1296, 0.6654, 0.062], ["Se", 0.7964, 0.3308, 0.9983], ["Se", 0.7946, 0.3311, 0.1241], ["W", 0.2962, 0.9995, 0.0602], ["Se", 0.963, 0.6631, 0.9983], ["Se", 0.9596, 0.6635, 0.1229], ["W", 0.129, 0.1651, 0.0607], ["Se", 0.7935, 0.8306, 0.9979], ["Se", 0.7967, 0.8316, 0.1238], ["W", 0.2945, 0.4969, 0.0629], ["Se", 0.9618, 0.166, 0.999], ["Se", 0.9622, 0.1646, 0.1235], ["W", 0.4633, 0.8326, 0.062], ["Se", 0.1303, 0.4991, 0.9996], ["Se", 0.1285, 0.4988, 0.1252], ["W", 0.4622, 0.3315, 0.0611], ["Se", 0.1285, 0.9985, 0.9975], ["Se", 0.127, 0.9963, 0.1214], ["W", 0.6298, 0.6644, 0.0618], ["Se", 0.2956, 0.3329, 0.9989], ["Se", 0.2951, 0.329, 0.1245], ["W", 0.795, 0.9974, 0.061], ["Se", 0.461, 0.6626, 0.0011], ["Se", 0.4631, 0.6651, 0.1249], ["W", 0.6299, 0.1645, 0.0609], ["Se", 0.2964, 0.831, 0.9989], ["Se", 0.297, 0.8361, 0.124], ["W", 0.7944, 0.4963, 0.0607], ["Se", 0.4637, 0.1661, 0.998], ["Se", 0.4634, 0.165, 0.1231], ["W", 0.9607, 0.8303, 0.0599], ["Se", 0.6285, 0.4982, 0.9985], ["Se", 0.6289, 0.497, 0.124], ["W", 0.9626, 0.333, 0.0618], ["Se", 0.6284, 0.9968, 0.9983], ["Se", 0.6304, 0.9992, 0.1242], ["Ti", 0.7641, 0.538, 0.4184], ["O", 0.3637, 0.1315, 0.5929], ["O", 0.9874, 0.4675, 0.2515], ["Al", 0.974, 0.4713, 0.6666], ["Al", 0.5016, 0.7922, 0.3887], ["O", 0.9558, 0.4979, 0.8082], ["O", 0.9277, 0.8827, 0.6747], ["O", 0.32, 0.825, 0.6062], ["O", 0.903, 0.5012, 0.443], ["Al", 0.0258, 0.2016, 0.6654], ["O", 0.9216, 0.6207, 0.2926], ["O", 0.6225, 0.931, 0.5554], ["O", 0.8256, 0.8292, 0.5761], ["Al", 0.0765, 0.435, 0.3002], ["O", 0.1311, 0.6583, 0.5139], ["Ti", 0.7924, 0.7557, 0.5061], ["Al", 0.293, 0.4733, 0.5454], ["O", 0.3922, 0.8648, 0.7213], ["O", 0.3573, 0.4775, 0.4802], ["Al", 0.2637, 0.3156, 0.3242], ["Al", 0.2559, 0.0403, 0.3422], ["Ti", 0.3029, 0.9273, 0.2345], ["O", 0.2072, 0.5681, 0.742], ["O", 0.1402, 0.3312, 0.2928], ["Al", 0.3012, 0.9416, 0.7478], ["O", 0.8545, 0.6871, 0.38], ["O", 0.4443, 0.8423, 0.3351], ["O", 0.7147, 0.915, 0.642], ["O", 0.9326, 0.3943, 0.3444], ["O", 0.9998, 0.3391, 0.6901], ["O", 0.1677, 0.1898, 0.6748], ["Ti", 0.9245, 0.7907, 0.6212], ["Al", 0.9652, 0.4029, 0.4096], ["O", 0.3826, 0.7492, 0.436], ["O", 0.5233, 0.6412, 0.3878], ["O", 0.274, 0.0664, 0.2197], ["Al", 0.8371, 0.0422, 0.824], ["O", 0.4553, 0.7636, 0.7926], ["O", 0.7164, 0.2828, 0.8359], ["O", 0.8876, 0.0871, 0.3173], ["O", 0.8481, 0.9539, 0.5056], ["Al", 0.2127, 0.3735, 0.441], ["O", 0.6575, 0.9693, 0.8261], ["Ti", 0.9813, 0.8851, 0.3973], ["O", 0.9167, 0.0562, 0.8795], ["O", 0.9555, 0.554, 0.7195], ["O", 0.9324, 0.0124, 0.4095], ["O", 0.1835, 0.1337, 0.3187], ["Al", 0.2453, 0.6431, 0.4704], ["Ti", 0.7963, 0.9943, 0.5685], ["O", 0.5345, 0.6684, 0.5865], ["Al", 0.7596, 0.7511, 0.7921], ["O", 0.9221, 0.7974, 0.4634], ["Ti", 0.7838, 0.0866, 0.3655], ["O", 0.8851, 0.6994, 0.7876], ["O", 0.9731, 0.348, 0.8946], ["Al", 0.5202, 0.5883, 0.4506], ["O", 0.0547, 0.5653, 0.6141], ["Al", 0.5395, 0.9411, 0.7761], ["O", 0.2697, 0.3569, 0.3861], ["O", 0.8521, 0.1638, 0.5224], ["O", 0.1134, 0.3936, 0.5395], ["Ti", 0.4461, 0.3101, 0.6078], ["Al", 0.8795, 0.2228, 0.7356], ["O", 0.6943, 0.7243, 0.7298], ["O", 0.0921, 0.7927, 0.2257], ["Al", 0.8423, 0.5313, 0.7709], ["O", 0.8593, 0.6289, 0.5373], ["O", 0.1649, 0.6085, 0.3171], ["O", 0.4374, 0.1423, 0.3432], ["O", 0.6654, 0.4121, 0.7619], ["O", 0.6808, 0.6473, 0.3001], ["Ti", 0.7885, 0.4842, 0.5881], ["O", 0.7275, 0.2302, 0.7287], ["O", 0.2874, 0.0129, 0.6874], ["O", 0.4777, 0.0094, 0.2495], ["O", 0.2695, 0.5407, 0.6089], ["O", 0.6107, 0.3913, 0.5771], ["Al", 0.6661, 0.2281, 0.6668], ["O", 0.8977, 0.213, 0.7997], ["Al", 0.886, 0.3364, 0.8416], ["O", 0.103, 0.221, 0.472], ["O", 0.2721, 0.9212, 0.3063], ["O", 0.1635, 0.7803, 0.7781], ["O", 0.0118, 0.0174, 0.2326], ["O", 0.1051, 0.8719, 0.6044], ["Al", 0.5583, 0.7905, 0.8477], ["Ti", 0.5209, 0.3832, 0.718], ["Al", 0.6256, 0.2322, 0.783], ["O", 0.467, 0.7884, 0.8981], ["Ti", 0.4285, 0.5752, 0.6358], ["Ti", 0.5587, 0.9085, 0.6639], ["O", 0.4795, 0.0644, 0.7779], ["O", 0.1325, 0.4801, 0.438], ["O", 0.9041, 0.0975, 0.7092], ["Al", 0.8529, 0.4431, 0.2925], ["Al", 0.0865, 0.6567, 0.2621], ["Ti", 0.7908, 0.8984, 0.7083], ["O", 0.5478, 0.2832, 0.6711], ["Al", 0.2101, 0.6567, 0.5812], ["O", 0.0494, 0.8911, 0.8605], ["O", 0.6456, 0.9527, 0.7246], ["O", 0.3606, 0.3848, 0.5768], ["O", 0.8104, 0.3568, 0.6352], ["O", 0.6508, 0.7107, 0.8403], ["O", 0.2661, 0.7387, 0.2404], ["Al", 0.4685, 0.006, 0.3155], ["O", 0.6634, 0.5669, 0.4648], ["Ti", 0.2813, 0.96, 0.6205], ["Al", 0.0575, 0.8475, 0.7999], ["O", 0.6657, 0.9342, 0.3953], ["Al", 0.5196, 0.5743, 0.3219], ["O", 0.9567, 0.8866, 0.3244], ["Al", 0.8446, 0.7109, 0.3136], ["O", 0.8754, 0.4166, 0.5407], ["Al", 0.0117, 0.051, 0.2957], ["Al", 0.5198, 0.7633, 0.5367], ["O", 0.4026, 0.6021, 0.2941], ["Al", 0.0923, 0.6036, 0.7665], ["O", 0.8843, 0.2224, 0.4196], ["O", 0.6513, 0.1133, 0.3326], ["Al", 0.3337, 0.7033, 0.2945], ["Al", 0.3658, 0.7008, 0.7371], ["O", 0.855, 0.9296, 0.7809], ["O", 0.339, 0.6584, 0.5298], ["O", 0.5764, 0.0657, 0.6433], ["O", 0.4563, 0.7037, 0.6822], ["Ti", 0.9313, 0.1133, 0.463], ["O", 0.6826, 0.3328, 0.2922], ["O", 0.6077, 0.734, 0.4897], ["O", 0.6453, 0.4071, 0.383], ["O", 0.1573, 0.9582, 0.3961], ["O", 0.1724, 0.9977, 0.7663], ["O", 0.3747, 0.2579, 0.7451], ["Ti", 0.9475, 0.3065, 0.5622], ["Al", 0.226, 0.1182, 0.7173], ["O", 0.4465, 0.3905, 0.3157], ["Al", 0.9568, 0.5687, 0.5053], ["O", 0.9371, 0.1667, 0.6075], ["O", 0.4666, 0.4478, 0.6651], ["O", 0.8234, 0.6089, 0.6366], ["Al", 0.5478, 0.3164, 0.3288], ["H", 0.0297, 0.8262, 0.2235], ["H", 0.1852, 0.0597, 0.2183], ["H", 0.9772, 0.0534, 0.2078], ["H", 0.6787, 0.1997, 0.3132], ["H", 0.9806, 0.2698, 0.903], ["H", 0.0102, 0.8263, 0.8871], ["H", 0.972, 0.0144, 0.882], ["H", 0.4137, 0.7089, 0.9177]]}, "definitions": "The barrier for holes is the channel's valence edge less the insulator's, and that for electrons is the insulator's conduction edge less the channel's. By our own rule, the glass's valence edge passes over one filled level for every 20 anions, which in oxides usually puts it 0.2 to 0.7 eV under the highest, and with nitrogen can put it further. Its conduction edge passes over up to as many empty levels that are spread over fewer than ten atoms.", "run_times": ["r²SCAN and HSE06 on the channel in our DFT code, 2 runs (3 to 12 atoms): 24 to 45 s each on 16 vCPUs (AMD EPYC, Intel Xeon).", "melt, quench and vibrations of the glass with PET-MAD, 6 runs (114 atoms): 2,612 to 3,048 s each on 4 vCPUs (AMD EPYC).", "r²SCAN relaxation of the glass in our DFT code, 6 runs (114 atoms): 104 to 600 s each on 16 vCPUs (AMD EPYC, Intel Xeon).", "levels of the glass in our DFT code, once with HSE06 and twice with dielectric-dependent PBE0, 6 runs (114 atoms): 201 to 953 s each on 16 vCPUs (AMD EPYC).", "melt and quench of the film with PET-MAD, 16 runs (150 atoms): 995 to 2,243 s each on 4 vCPUs (AMD EPYC, Intel Xeon).", "relaxation of the sheet on the film with PET-MAD and D3, 16 runs (186 atoms): 412 to 1,109 s each on 4 vCPUs (AMD EPYC).", "r²SCAN+rVV10 relaxation of the stack in our DFT code, 16 runs (186 atoms): 77 to 430 s each on 16 vCPUs (AMD EPYC, Intel Xeon)."]}